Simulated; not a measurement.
{"formula": "La3AuN", "space_group": "P4/mbm", "property": "plasma frequency and Fermi velocity", "method": {"name": "r²SCAN+rVV10", "program": "The DFT code and BoltzTraP2 26.3.1", "known_error": "In our tests on 28 metals, its plasma frequencies missed the measured ones by 13% in the median and were mostly too high, most of all in the magnets Fe and FeSn, at 1.7 and 2.6 times the measured."}, "notes": ["BoltzTraP2 interpolated the bands from 96 irreducible k-points. The sums over the Fermi surface are at 300 K, without spin–orbit coupling. The plasma frequency is Drude's, unscreened. All electrons are taken to have one mean free path λ, which isn't calculated. Correlations that make electrons heavier are left out."], "caution": "The crystal's structure or ground state is in some doubt; see the notes after the results.", "structure": {"cell": {"a": 7.009, "c": 5.117}, "sites": [["La", "2a", 0, 0, 0], ["La", "4h", 0.1879, 0.6879, 0.5], ["Au", "2d", 0, 0.5, 0], ["N", "2b", 0, 0, 0.5]], "relaxed_in": "r²SCAN+rVV10", "starting_structure": "a calculated one from the Alexandria database"}, "values": {"plasma_frequency_eV": 3.54, "rms_fermi_velocity_1e5_m_per_s": 4.04, "resistivity_times_mean_free_path_1e-16_ohm_m2": 16.7, "lowest_plasma_frequency_eV": 3.15, "highest_plasma_frequency_eV": 4.21, "resistivity_times_mean_free_path_along_best_axis_1e-16_ohm_m2": 12.1, "resistivity_times_mean_free_path_along_worst_axis_1e-16_ohm_m2": 20.7}, "ground_state": {"method": "r²SCAN+rVV10", "program": "dft", "energy_above_hull_meV_per_atom": 56, "magnetic_order": "none"}, "notes_on_the_results": {"notes": ["The plasma frequency is 3.15 eV in the ab plane and 4.21 along c, with a root mean square of 3.54. On their own k-mesh, these sums have 0.73 states per eV and atom at the Fermi level.", "The resistivity times λ is 20.7 × 10⁻¹⁶ Ω m² in the ab plane and 12.1 along c, with a harmonic mean of 16.7.", "The remaining notes are on the crystal's structure and ground state.", "The crystal lies 56 meV per atom above another structure of this formula, one from OQMD in space group Pnma."]}, "run_times": {"this_property": ["r²SCAN+rVV10 single point with band energies, 3 runs (10 atoms, 180 k-points): from 16 s (bands at 96 k-points) to 27 s (bands at 320 k-points) on 16 vCPUs (Intel Xeon), summing to 61 s.", "BoltzTraP2, band interpolation and Boltzmann transport, 2 runs (10 atoms, 8 bands): 3 s (42 irreducible k-points) and 3 s (96 irreducible k-points) on 4 vCPUs (Intel Xeon).", "Together these used 17 vCPU-minutes."]}}